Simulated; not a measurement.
{"formula": "TiZn3", "space_group": "Pm-3m", "property": "surface energy and work function", "of": {"face": "(1 1 1)", "termination": "TiZn3, with TiZn3 at 2.24 Å beneath it as cut"}, "method": {"name": "r²SCAN on a slab", "program": "dft", "known_error": "In our r²SCAN tests on four faces of Fe and Ni, work functions were 0.25 to 1.0 eV too low, and Fe's mean surface energy matched measurement; other magnets' are untested."}, "notes": ["The slab was started in the crystal's magnetic order, and no other was tried at the face.", "The surface stress is rough: in our test on one face of a metal, it went from 0.8 to 1.9 N/m with the mesh and the thickness.", "The moments are sizes, for each element's outermost atoms, however deep those lie. Each is within a sphere whose radius is about 0.4 of its atom's shortest bond, so a change in that bond at the face changes the value by that alone.", "The cut breaks 23.0 Ti–Zn (2.74 Å) and 23.0 Zn–Zn (2.74 Å) bonds per nm², for the two new faces together.", "The slab is bare and stoichiometric. A learned potential (PET-OMat) chose its cut and starting positions, from which r²SCAN relaxed it. A reconstruction may have been missed, and no other thickness was tried."], "caution": "The crystal's structure or ground state is in some doubt; see the notes after the results.", "values": {"surface_energy_J_per_m2": 1.45, "work_function_eV": 4.13, "tensile_surface_stress_averaged_over_directions_N_per_m": 1.1, "outer_atoms_move_out_from_slab_middle_A": {"Ti": -0.19, "Zn": 0.1}, "moment_within_spheres_of_topmost_atoms_μB": {"Ti": 1.33}, "their_moment_within_spheres_in_the_crystal_μB": {"Ti": 0.7}}, "structure": {"cell": {"a": 3.878}, "sites": [["Ti", "1a", 0, 0, 0], ["Zn", "3c", 0, 0.5, 0.5]], "relaxed_in": "r²SCAN", "starting_structure": "a measured one from the Crystallography Open Database", "slab": {"atoms": 24, "thickness_A": 13.4, "surface_cell": {"a": 5.48, "b": 5.48, "gamma": 120.0}}}, "ground_state": {"method": "r²SCAN", "program": "dft", "energy_above_hull_meV_per_atom": 1, "magnetic_order": "antiferromagnetic"}, "notes_on_the_results": {"notes": ["The remaining notes are on the crystal's structure and ground state.", "Only some starts reach its moments, and DFT often gives such a metal moments that the real one lacks, so this one's may not be real."]}, "run_times": {"this_property": ["The learned potential PET-OMat, first guess at the structure, which DFT may not use (8 atoms): 7 s on 4 vCPUs (Intel Xeon).", "The learned potential PET-OMat, screening and relaxations of candidate slabs, 3 runs (at most 96 atoms): from 21 s (1 face) to 97 s (8 faces) on 16 vCPUs, summing to 2.5 min.", "r²SCAN relaxation in a fixed cell, 4 runs (spin-polarised, cell with vacuum): from 33 s (24 atoms, 49 k-points, 4 steps) to 89 s (32 atoms, 35 k-points, 4 steps) on 16 vCPUs (AMD EPYC), summing to 3.7 min.", "r²SCAN single point, 4 runs (spin-polarised, cell with vacuum): from 42 s (24 atoms, 100 k-points) to 2.6 min (32 atoms, 70 k-points) on 16 vCPUs (AMD EPYC), summing to 5.0 min.", "r²SCAN single point, 3 runs (8 atoms, spin-polarised): from 66 s (1,500 k-points) to 2.2 min (1,680 k-points) on 4 vCPUs (AMD EPYC), summing to 4.6 min.", "Together these used 3.3 vCPU-hours.", "These runs were for 4 cuts of its faces together."]}}